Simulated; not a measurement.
{"reaction": "[VOF₃(HF)(H₂O)] + H⁺ + e⁻ ⇌ [VF₄(H₂O)₂]", "what": "Reduction of V(V) with 4 × fluoride, at a net charge of 0, to V(IV), with a proton for each electron", "ligand": {"name": "fluoride", "as_a_neutral_molecule": "HF", "SMILES_without_its_movable_protons,_and_with_its_donors_numbered": "[F-:1]"}, "about": "An equilibrium in water at 25 °C and infinite dilution, of the sort that decides what wet etches, cleans and polishes dissolve and keep in solution. A complex here has one central atom, and is given in its lowest form found, with whatever number of bound waters that has. Ions and ligands are crossed to fill series, so many of these species would really precipitate, polymerise or react further, or form too slowly to be seen, and none of that is considered.", "series": ["Reduction of M(V) with 4 × fluoride, at a net charge of 0, to M(IV), with a proton for each electron", "Reduction of V(V) with 4 × L, at a net charge of 0, to V(IV), with a proton for each electron", "Reduction of V(V) with n × fluoride, at a net charge of 0, to V(IV), with a proton for each electron", "Reduction of V(V) with 4 × fluoride, at a net charge of q, to V(IV), with a proton for each electron"], "method": {"solvent": "There are two models of the water, both inside a continuum. The fuller one gives each solute 12 explicit outer waters, beyond any that are bound to its centre. The other has no outer waters. The continuum has no hydrogen bonds, and hydrates small or highly charged ions too weakly, so without outer waters a reaction that neutralises charge is often too favourable by many powers of ten.", "structures": "The learned potential OrbMol-v2, with a cheap continuum and corrections from DFT, searched the number of bound waters, the donors, the protons' places, the shape and the conformation. The lowest forms were then relaxed in B3LYP-D4 by PySCF, in C-PCM water with SMD's radii, with def2-SVP on H to F, def2-TZVP on heavier atoms (less the main groups' f functions), and diffuse functions on N, chalcogens and halogens. They were ranked by their free energy in ωB97M-V, the main method, less 8 kJ/mol for each bound water, which is our estimate of its gain from outer waters. The lowest was given outer waters, as were any close second and any likely form with one or two more bound waters, which may last only among outer ones. The lowest of those was then taken, by that method and the potential's vibrations, or by DFT's own where those were in doubt. It's used in every method. The model with no outer waters uses the form from which that cluster was begun, which needn't be its own lowest. Except under its clusters, a species is described below as it is with no outer waters.", "outer_waters": "The learned potential searched about 250 arrangements of the outer waters on that form, and B3LYP-D4 relaxed the whole of the likeliest cluster in which the solute keeps its protons and ligands. Its vibrations are from one-sided differences of DFT's forces, less the potential's estimate of their anharmonic error. A solute X has the chemical potential of X(H₂O)₁₂, less that of (H₂O)₁₂ at a twelfth of the liquid's concentration. One minimum so stands for the liquid's many arrangements. Bound waters may come off as it relaxes, which leaves more than 12 outer ones, and those further ones are subtracted at water's own chemical potential. The solute's conformation isn't searched again among the waters, so it may keep an inner hydrogen bond that they would really open. A free ligand, or an ion with only water's ligands, usually has the mean of two or three independent searches. Any CCSD(T) value with outer waters is ωB97M-V's, plus what CCSD(T) changes in the reaction without them, in which each proton is for this counted as H₃O⁺ less H₂O. There is none if a species has another form among the waters.", "free_energies": "All methods share the terms for nuclear motion: a rigid rotor with B3LYP-D4's unscaled harmonic vibrations, from differences of its forces, with Grimme's free-rotor entropy for modes under about 100 cm⁻¹. Small imaginary wavenumbers, which waters' nearly free turns often give, count as real. The terms include the spin's multiplicity and the symmetry number, which for a complex and its clusters is that of its donors on the nearest ideal polyhedron, halved if it's chiral and its ligand isn't. A linear complex has the whole molecule's, if that is larger. Other forms, conformers and orbital degeneracy aren't counted. Solutes are at 1 mol/L, and water is the pure liquid.", "stand_ins": "So it searched again, with a closed-shell element standing in for the centre, for the outer waters of [VOF₃(HF)(H₂O)]. DFT relaxed both results with the real element, and the second was taken if it was clearly lower or a new form.", "energies": "Final energies are single points by PySCF, in the def2-TZVPD basis with density fitting, in SMD's continuum of water at 25 °C, with SMD18's radii for Br and I and at least 2 Å for each metal. Elements past Kr have def2's scalar-relativistic core potentials, and there is no other relativity, no spin–orbit coupling and no counterpoise correction. The second continuum is C-PCM, with 1.2 times the van der Waals radii (1.32 Å for H, and at least 2.4 Å for metals) and no surface tensions. The values in a vacuum are on the same structures. There most ions with two or more negative charges don't bind their last electrons, which only the basis holds in. Open shells are unrestricted. Several fillings of the centre's open shell were tried where its levels lie close.", "water": "With outer waters, a water molecule's chemical potential is the step from (H₂O)₁₂ to (H₂O)₁₃, by the means of about 16 searches of each. Without them, it's that of one molecule in the continuum, at 55.34 mol/L.", "electrons": "The electron is at the standard hydrogen electrode, with H₂ gas at 1 bar calculated in the same method.", "properties": "Charges, spins and Wiberg's bond orders are of ωB97M-V's orbitals in SMD, in intrinsic atomic orbitals that are built on the free atoms' Hartree–Fock orbitals. The frontier levels are that calculation's too, where the lowest empty one is often a diffuse state, and the dipole is about the centre of mass.", "tests": "Of 464 species that were searched again with twice the starts, 13 came out over 14 kJ/mol lower with outer waters, which is 2.5 powers of ten in a constant, and 13 as much higher. The largest fall was 25 kJ/mol. Of 925 searches of outer waters on ions that had several, 1 ended over 25 kJ/mol above their middle one, or the lower of two. Such a stray is left out, but wouldn't be noticed in a complex with a ligand, which nearly always has only one. In 189 reactions with no outer waters, ωB97M-V/def2-QZVPPD was 2.9 kJ/mol from the main method on average (4.2% of their free energies' mean size). In 189 reactions with no outer waters, ωB97M-V by Psi4 was 0.9 kJ/mol from the main method on average (1.3% of their free energies' mean size).", "runs": "The runs below include those on rival forms, whose warnings needn't apply to the forms that are used."}, "no_value_with_outer_waters": "No cluster of [VOF₃(HF)(H₂O)] lasted in DFT: in 4 attempts, a hydroxide or hydronium ion split off; in 1 attempt, a ligand came off the centre.", "results": [{"model": "with no outer waters", "equation": "[VOF₃(HF)(H₂O)] + H⁺ + e⁻ ⇌ [VF₄(H₂O)₂]", "known_error": "Against 76 potentials that were measured, or follow from measured constants, ωB97M-V's values with no outer waters were 0.47 V off on average (83% of their mean size), with a mean error of +0.43. The other methods' average misses were: PBE0-D3(BJ) 0.36, r²SCAN-D4 0.27, LC-ωPBE-D3(BJ) 0.44, CCSD(T) 0.29 (on 12). Between like-charged cases that differ only in the ion or the ligand, the 104 changes were off by 29% of their measured mean size, and 99% of the 83 of 0.2 V or more had the right sign. Within one oxidation state, the 46 changes were off by 18% of their measured mean size, and 100% of the 35 of 0.2 V or more had the right sign. The check of ωB97M-V, whose marks were 0.3 V, 50% and 85%, was missed. For the 4 with this case's charges, the mean error was +0.25. Too few have this ion or this ligand to give an error for those.", "standard potential against the hydrogen electrode, in V": {"ωB97M-V": 1.4, "PBE0-D3(BJ)": 1.27, "r²SCAN-D4": 0.76, "LC-ωPBE-D3(BJ)": 1.36}, "agreement": "The 4 methods agree in sign, and span 0.64, or 46% of ωB97M-V's value. They share the structures and the model of the water, whose errors aren't in that spread.", "in_another_continuum": {"ωB97M-V in C-PCM": 1.38}}], "change_per_unit_of_pH_V": -0.059, "free_energy's_parts_kJ_per_mol, with H₂ as the reductant": {"ωB97M-V energy in a vacuum": -123.0, "ωB97M-V SMD solvation": -46.2, "B3LYP-D4 nuclear motion, with spin and symmetry": 34.5, "total with no outer waters": -134.7}, "species": [{"species": "[VOF₃(HF)(H₂O)]", "spin": "singlet", "coordination_number": 6, "shape": "distorted octahedral", "opposite_each_other": ["F and H₂O", "HF and O"], "bonds_to_the_centre": [{"donor": "F", "B3LYP-D4_lengths_Å": [1.766, 1.778, 1.781], "ωB97M-V_bond_orders": [0.76, 0.72, 0.71]}, {"donor": "HF", "B3LYP-D4_lengths_Å": [2.688], "ωB97M-V_bond_orders": [0.05]}, {"donor": "O", "B3LYP-D4_lengths_Å": [1.557], "ωB97M-V_bond_orders": [2.14]}, {"donor": "H₂O", "B3LYP-D4_lengths_Å": [2.092], "ωB97M-V_bond_orders": [0.31]}], "ωB97M-V_charges_e": {"V": 1.62, "F, on average": -0.49, "HF": 0.03, "H₂O": 0.2, "O": -0.37}, "most_positive_proton": {"on": "F", "ωB97M-V_charge_e": 0.513, "B3LYP-D4_bond_length_Å": 0.938}, "ωB97M-V_levels_eV": {"highest filled": -12.785, "lowest empty": -1.556}, "ωB97M-V_dipole_D": 7.9, "ωB97M-V_SMD_solvation_energy_kJ_per_mol": -75.3, "B3LYP-D4_zero_point_energy_kJ_per_mol": 120.5, "symmetry_number": 1, "searched": {"relaxations by the learned potential": 352, "constitutions ranked by DFT": 15, "forms that DFT began to relax": 8}, "B3LYP-D4_harmonic_wavenumbers_cm⁻¹": "85 92 99 106 126 162 226 245 263 286 312 321 347 350 444 601 648 657 714 1098 1564 3722 3799 3883", "B3LYP-D4_atoms_Å": "V 0.000 0.000 0.000; F 1.251 1.211 -0.360; F -0.518 2.101 1.595; F -1.151 -0.646 1.196; F -1.253 0.847 -0.912; O 1.311 -0.370 1.588; O 0.365 -1.220 -0.897; H -1.289 1.998 2.120; H 0.912 -0.593 2.447; H 2.004 0.292 1.755"}, {"species": "[VF₄(H₂O)₂]", "spin": "doublet", "spins_tried": ["doublet"], "ωB97M-V_⟨S²⟩": 0.754, "coordination_number": 6, "shape": "octahedral", "opposite_each_other": ["F and F", "F and H₂O", "F and H₂O"], "bonds_to_the_centre": [{"donor": "F", "B3LYP-D4_lengths_Å": [1.769, 1.77, 1.796, 1.797], "ωB97M-V_bond_orders": [0.79, 0.79, 0.73, 0.73]}, {"donor": "H₂O", "B3LYP-D4_lengths_Å": [2.148, 2.148], "ωB97M-V_bond_orders": [0.27, 0.27]}], "ωB97M-V_charges_e": {"V": 1.71, "F, on average": -0.51, "H₂O, on average": 0.16}, "ωB97M-V_spin_on_the_centre": 0.96, "most_positive_proton": {"on": "O", "ωB97M-V_charge_e": 0.441, "B3LYP-D4_bond_length_Å": 0.972}, "ωB97M-V_levels_eV": {"highest filled": -10.884, "lowest empty": -1.442}, "ωB97M-V_dipole_D": 12.54, "ωB97M-V_SMD_solvation_energy_kJ_per_mol": -121.6, "B3LYP-D4_zero_point_energy_kJ_per_mol": 153.1, "symmetry_number": 2, "searched": {"relaxations by the learned potential": 176, "constitutions ranked by DFT": 6, "forms that DFT began to relax": 6}, "B3LYP-D4_harmonic_wavenumbers_cm⁻¹": "32 79 123 134 159 212 222 225 235 259 274 322 331 448 472 604 605 612 640 649 702 1577 1585 3736 3738 3809 3810", "B3LYP-D4_atoms_Å": "V 0.000 0.000 0.000; F 1.032 -0.207 -1.455; F 0.707 -1.304 0.964; F 1.018 1.344 0.621; F -1.257 0.999 -0.745; O -1.246 -1.595 -0.721; O -1.244 0.217 1.738; H -1.329 -0.573 2.299; H -1.285 -2.389 -0.161; H -2.151 0.527 1.575; H -2.169 -1.357 -0.914", "its_clusters_with_outer_waters": [{"hydrogen_bonds_given_to_the_outer_waters": 4, "hydrogen_bonds_taken_from_them": 3, "ωB97M-V_charge_on_them_e": 0.28, "B3LYP-D4_bonds_to_the_centre_Å": {"F": [1.773, 1.773, 1.815, 1.865], "H₂O": [2.046, 2.083]}, "ωB97M-V_chemical_potential_less_that_with_no_outer_waters_kJ_per_mol": -11.9}], "the_first_cluster's_B3LYP-D4_atoms_Å": "V 0.000 0.000 0.000; F 0.853 0.815 -1.378; F 1.266 -1.203 0.303; F 0.720 1.224 1.208; F -1.519 0.894 -0.196; O -0.796 -1.386 -1.278; O -0.982 -0.929 1.584; H -0.660 -1.867 1.770; H -0.589 -2.334 -1.001; H -1.980 -0.964 1.508; H -1.805 -1.372 -1.305; O -3.688 1.781 2.177; H -4.238 1.998 2.945; H -2.768 2.044 2.434; O -1.119 2.535 2.821; H -0.895 2.264 3.725; H -0.464 2.073 2.259; O -3.624 -0.800 1.441; H -4.114 -1.345 2.074; H -3.730 0.144 1.744; O -0.891 -3.174 4.849; H -1.674 -3.460 5.342; H -0.948 -2.189 4.785; O -0.057 -3.318 2.188; H -0.491 -3.481 3.053; H 0.881 -3.090 2.432; O -3.216 -4.389 -0.998; H -3.412 -4.916 -1.789; H -3.736 -4.800 -0.289; O 1.890 0.116 3.540; H 1.632 0.527 2.693; H 1.030 -0.017 3.993; O 2.408 -2.598 3.078; H 2.292 -2.994 3.973; H 2.284 -1.630 3.217; O -3.425 -1.588 -1.214; H -3.613 -1.287 -0.296; H -3.462 -2.569 -1.166; O -0.751 -0.480 4.350; H -0.933 -0.477 3.385; H -1.358 0.171 4.733; O -0.493 -3.889 -0.497; H -1.426 -4.171 -0.620; H -0.368 -3.813 0.476; O 1.720 -3.789 5.505; H 0.761 -3.589 5.392; H 1.984 -3.315 6.308"}], "run_times": ["a search by a learned potential (OrbMol-v2, with a cheap continuum), with single points by B3LYP-D4 in C-PCM water in PySCF, 2 runs (3 to 13 atoms): 18 to 147 s each on 8 vCPUs (AMD EPYC, Intel Xeon).", "relaxation of the likeliest forms by B3LYP-D4 in C-PCM water, in PySCF, 2 runs (13 to 14 atoms): 223 to 536 s each on 8 vCPUs (AMD EPYC, Intel Xeon).", "a search by a learned potential (OrbMol-v2, with a cheap continuum), with single points and forces by B3LYP-D4 in C-PCM water in PySCF, 2 runs (13 to 14 atoms): 194 to 301 s each on 8 vCPUs (AMD EPYC, Intel Xeon).", "relaxation of the likeliest forms by B3LYP-D4 in C-PCM water, in PySCF (3 atoms): 17 s on 4 vCPUs (AMD EPYC).", "vibrations by B3LYP-D4 in C-PCM water, in PySCF, 3 runs (2 to 10 atoms): 5 to 270 s each on 4 vCPUs (AMD EPYC).", "def2-TZVPD single points in PySCF, in four functionals in SMD water, and in ωB97M-V also in C-PCM and a vacuum, 5 runs (2 to 11 atoms): 5 to 275 s each on 4 vCPUs (AMD EPYC).", "a search for forms with more bound waters by a learned potential (OrbMol-v2, with a cheap continuum), with single points by B3LYP-D4 in C-PCM water in PySCF (13 atoms): 34 s on 8 vCPUs (AMD EPYC).", "a search of outer waters by a learned potential (OrbMol-v2, with a cheap continuum), 2 runs (46 to 47 atoms): 795 to 851 s each on 32 vCPUs (AMD EPYC).", "relaxation with outer waters by B3LYP-D4 in C-PCM water, in PySCF, 3 runs (46 to 47 atoms): 912 to 1,500 s each on 16 vCPUs (AMD EPYC, Intel Xeon).", "a search of outer waters by a learned potential (OrbMol-v2, with a cheap continuum), with a closed-shell stand-in for the centre (46 atoms): 891 s on 32 vCPUs (Intel Xeon).", "vibrations by B3LYP-D4 in C-PCM water, in PySCF (11 atoms): 105 s on 16 vCPUs (AMD EPYC).", "vibrations with outer waters by B3LYP-D4 in C-PCM water, in PySCF, 2 runs (47 atoms): 2,129 to 2,625 s each on 32 vCPUs (AMD EPYC, Intel Xeon).", "def2-TZVPD single points in PySCF, in three functionals in SMD water (47 atoms): 1,352 s on 16 vCPUs (AMD EPYC).", "relaxation by B3LYP-D4 in C-PCM water, in PySCF (2 atoms): 17 s on 4 vCPUs (AMD EPYC)."]}